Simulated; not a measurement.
{"material": "ZrSi on Ga₂AsSb(110)", "family": "semiconductors under one contact", "design": {"semiconductor": "Ga2AsSb", "face": "(110)", "contact": "ZrSi"}, "name": "ZrSi on Ga₂AsSb(110)", "semiconductor": "Ga2AsSb", "semiconductor_face": "(110)", "contact": "ZrSi", "contact_structure": "FeB type", "contact_space_group": "Pnma", "spin": "none, so any magnetic order is left out", "terminating_element": null, "segregated_element": null, "method": "Periodic cells of alternating semiconductor and contact, each with two interfaces and its own orientation of the contact, which takes the strain. The learned potential PET-MAD chose each cell's endings and arrangement. Our DFT code then relaxed all but the semiconductor's middle in r²SCAN (with that build's own PAW datasets, at 480 eV). That build's own runs of the bulk crystals set its energies and levels against tables of the crystals' lattices, energies of formation and HSE06 band edges. Those tables and the comparison with measurements were made beforehand, with older builds of our DFT code. A barrier joins r²SCAN's Fermi level to the bulk's HSE06 band edges through the electrostatic potential in that middle, with spin–orbit coupling in the valence edge. It and the interface energy are means of the cell's two interfaces. The interface energy is against the bulk semiconductor and the strained contact, whose strain energy is the learned potential's, at the chemical potentials given, which are in the middle of any range that is left free, and against the pure element for any added atoms. That with no reservoir has each cell at the potentials that favour it least, of those that the two crystals allow with the difference between the two mixed elements held as given. A relaxation has settled once its forces are under 0.12 eV/Å and the next step promises under 0.03 eV, or once they are under 0.35 eV/Å and two steps have gained under 0.03 eV.", "check_against_measurements": {"summary": "The calculated electron barriers were compared with 84 published values, for cleanly laid metals and a few silicides on 16 semiconductors, and their difference between two semiconductors under one contact was 0.42 eV off (root mean square), or 0.38 eV without two partly finished cases. Diamond, SiC, GaN and ZnO were then set aside, as their barriers had been 0.6 to 1.2 eV off in separate checks of changing the contact, and on the other eleven it was 0.30 eV off, against 0.58 eV for predicting none, with barriers that were 0.16 eV too low on average, and nearly 0.4 eV on ZnS, ZnTe and CdTe. The difference between two contacts on one III–V crystal was worse than predicting none, and so was that between two nitrides or other such compounds on Si or Ge. On Ge, counting a later comparison, six of the seven contacts that were calculated under 0.35 eV measure 0.49 to 0.60. The ordered alloys, InAs, GaSb, AlSb, AlP, BP, BAs, BeTe, CdSe, the polar faces of CdS, compound contacts on any of these but Si and Ge, hole barriers, interface energies and the effect of changing the face are unchecked.", "properties": {"electron barrier": {"bar": "missed, with an error in a change of 0.42 eV, against a bar of 0.40 and 1.50 for predicting no change, once two partly finished cases are counted", "least_change_taken_as_resolved": "0.45 eV"}}, "failed": {"a barrier's change between two contacts on one III–V crystal": "an error in a change of 0.22 eV, against a bar of 0.40 and 0.17 for predicting no change", "a barrier's change between two nitrides or other such compounds on Si or Ge": "an error in a change of 0.36 eV, against a bar of 0.40 and 0.26 for predicting no change"}}, "notes": ["arsenic's chemical potential is against its layers as r²SCAN relaxed them, which lie much further apart than in grey arsenic", "every interface is clean and at 0 K; the search lets the outer 3 to 4 Å of each crystal mix, which for a reactive metal can take up most or all of the contact, as that may be only 11 Å thick", "the search is short and can miss the lowest arrangement, and the barriers have no image lowering or band bending", "the k-mesh is shifted to leave out the zone's centre, so states at a band's very edge aren't sampled; a negative barrier means that the Fermi level lies in the band, and its size is rough", "VASP supplied the band edges' small steps from the k-mesh to the true extrema, and the spin–orbit shift", "the two mixed elements' chemical potentials differ as the energies of formation of GaAs and GaSb do, or as nearly as the contact allows", "Ga₂AsSb is an ordered crystal, which stands for the alloy with equal parts", "a parent compound's calculated gap is 0.2 to 0.4 eV too narrow, so this crystal's is probably narrower than the real alloy's"], "caution": "Some of these results are doubtful; see the notes after them.", "electron_barrier_eV": 0.06, "hole_barrier_eV": 0.36, "hse06_band_gap_eV": 0.41, "interface_energy_J_per_m2": 0.95, "interface_energy_with_no_reservoir_J_per_m2": 1.53, "values_are": "means over the cells", "cells_without_a_result": 0, "barrier_standard_error_eV": 0.08, "barrier_standard_error_is": "from the 0.14 eV by which such a contact's cells usually scatter", "chemical_potentials_against_the_elements_eV": {"Ga": -0.2, "As": -0.63, "Sb": -0.2, "Zr": -0.99, "Si": -0.99}, "cells": [{"contact_face": "(100)", "contact_strains_percent": [-3.8, -4.7], "area_angstrom2": 74.0, "formula": "As21Ga38Sb18Si24Zr32", "electron_barrier_eV": 0.18, "hole_barrier_eV": 0.23, "interface_energy_J_per_m2": 0.98, "rough_electron_barriers_at_the_semiconductors_upper_and_lower_faces_from_the_field_in_its_middle_eV": [-0.01, 0.37], "k_mesh": [4, 4, 1], "largest_force_eV_per_angstrom": 0.048, "relaxation_settled": true, "thickest_mixed_layer_angstrom": 0.0, "contact_atoms": 56, "contact_atoms_over_3.6_angstrom_from_the_semiconductors": 40, "structure_from_the_learned_potential": {"lattice_angstrom": [[4.176, 5.905, 0.0], [-8.351, 5.905, 0.0], [1.047, -1.488, 39.497]], "species": ["Si", "Si", "Si", "Si", "Si", "Si", "Si", "Si", "Zr", "Zr", "Zr", "Zr", "Zr", "Zr", "Zr", "Zr", "As", "Ga", "Ga", "Ga", "As", "As", "As", "Ga", "Sb", "Ga", "Sb", "Ga", "Sb", "As", "As", "Ga", "As", "Ga", "Ga", "Ga", "Ga", "Ga", "Sb", "Sb", "Sb", "As", "Ga", "As", "Ga", "As", "Ga", "Ga", "Sb", "Ga", "Sb", "Ga", "Sb", "As", "Ga", "As", "Ga", "As", "Ga", "Ga", "Sb", "Ga", "Sb", "Ga", "Sb", "As", "Ga", "As", "Ga", "As", "Ga", "Ga", "Sb", "Ga", "Sb", "Ga", "Sb", "As", "As", "Ga", "Ga", "As", "Ga", "Ga", "Ga", "Sb", "Sb", "Sb", "Ga", "Ga", "Ga", "As", "As", "Zr", "Zr", "Zr", "Zr", "Zr", "Zr", "Zr", "Zr", "Si", "Si", "Si", "Si", "Si", "Si", "Si", "Si", "Zr", "Zr", "Zr", "Zr", "Zr", "Zr", "Zr", "Zr", "Si", "Si", "Si", "Si", "Si", "Si", "Si", "Si", "Zr", "Zr", "Zr", "Zr", "Zr", "Zr", "Zr", "Zr"], "cartesian_positions_angstrom": [[-2.592, 3.369, -17.901], [-0.506, 6.276, -17.897], [-4.669, 9.237, -17.855], [-6.762, 6.28, -17.848], [-2.714, 5.691, -17.334], [3.54, 5.632, -17.34], [-0.633, 8.595, -17.321], [1.442, 2.692, -17.31], [1.53, 7.067, -16.386], [-4.727, 7.083, -16.242], [-0.576, 4.083, -16.239], [-2.637, 10.003, -16.213], [-3.672, 4.186, -15.39], [0.459, 1.119, -15.339], [2.573, 4.126, -15.324], [-1.515, 7.03, -15.284], [0.687, 5.621, -14.199], [-5.587, 5.569, -14.002], [-1.836, 2.392, -13.986], [-3.588, 8.355, -13.928], [-1.659, 4.849, -13.557], [-3.841, 10.846, -13.516], [-6.127, 8.039, -13.551], [-0.641, 9.129, -13.223], [-2.12, 7.706, -11.616], [-0.095, 5.893, -11.503], [2.181, 7.4, -11.486], [-3.97, 11.853, -11.153], [-5.663, 6.924, -11.144], [-4.193, 4.622, -9.462], [-0.012, 4.426, -9.467], [-2.175, 3.165, -9.437], [-4.18, 10.317, -9.27], [-6.248, 8.938, -9.447], [-2.007, 9.104, -9.314], [0.015, 5.806, -7.332], [-4.169, 5.766, -7.306], [-4.188, 11.748, -7.255], [2.081, 7.423, -7.35], [-2.09, 7.372, -7.334], [-6.253, 7.384, -7.303], [-4.176, 4.429, -5.22], [-2.088, 8.96, -5.22], [-4.176, 10.334, -5.22], [2.088, 3.055, -5.22], [0.0, 4.429, -5.22], [-2.088, 3.055, -5.22], [-4.176, 5.803, -3.132], [-2.088, 7.381, -3.132], [-4.176, 11.708, -3.132], [-6.264, 7.381, -3.132], [0.0, 5.803, -3.132], [2.088, 7.381, -3.132], [-4.176, 4.429, -1.044], [-2.088, 8.96, -1.044], [-4.176, 10.334, -1.044], [2.088, 3.055, -1.044], [0.0, 4.429, -1.044], [-2.088, 3.055, -1.044], [-4.176, 5.803, 1.044], [-2.088, 7.381, 1.044], [-4.176, 11.708, 1.044], [-6.264, 7.381, 1.044], [0.0, 5.803, 1.044], [2.088, 7.381, 1.044], [-4.176, 4.429, 3.132], [-2.088, 8.96, 3.132], [-4.176, 10.334, 3.132], [2.088, 3.055, 3.132], [-0.0, 4.429, 3.132], [-2.088, 3.055, 3.132], [-4.176, 5.803, 5.22], [-2.088, 7.381, 5.22], [-4.176, 11.708, 5.22], [-6.264, 7.381, 5.22], [-0.0, 5.803, 5.22], [2.088, 7.381, 5.22], [-4.279, 10.261, 7.176], [-4.072, 4.372, 7.219], [-2.093, 9.064, 7.245], [-1.997, 3.016, 7.353], [0.012, 4.492, 7.44], [-6.331, 8.9, 7.337], [-4.38, 11.683, 9.121], [-3.753, 5.742, 9.193], [-6.151, 6.912, 9.183], [-2.389, 7.958, 9.566], [-1.78, 1.887, 9.754], [-0.115, 5.19, 9.981], [-0.299, 7.794, 11.042], [1.535, 2.386, 11.205], [-2.842, 4.791, 11.289], [-4.658, 10.668, 11.346], [-4.764, 6.429, 12.212], [-0.722, 3.406, 12.191], [1.558, 6.22, 12.219], [-2.616, 9.257, 12.266], [-1.646, 6.333, 13.299], [-7.848, 6.364, 13.338], [-3.759, 3.353, 13.358], [-5.758, 9.303, 13.431], [-5.704, 4.841, 14.234], [-1.561, 1.835, 14.228], [0.512, 4.776, 14.245], [-3.619, 7.762, 14.265], [-1.679, 4.136, 14.858], [0.43, 7.058, 14.86], [-5.815, 7.104, 14.896], [-3.697, 10.066, 14.893], [-1.583, 8.531, 15.894], [2.586, 5.571, 15.885], [-3.676, 5.58, 15.905], [0.48, 2.62, 15.902], [-6.802, 5.583, 16.923], [-2.643, 2.616, 16.901], [-4.717, 8.536, 16.914], [-0.556, 5.57, 16.909], [-4.796, 4.152, 17.951], [-0.624, 1.194, 17.942], [-2.707, 7.107, 17.948], [1.469, 4.152, 17.94], [-4.672, 10.706, 18.525], [-0.494, 7.755, 18.525], [-6.762, 7.756, 18.524], [-2.59, 4.803, 18.526], [-2.653, 9.28, 19.573], [1.519, 6.328, 19.567], [-4.744, 6.328, 19.579], [-0.57, 3.38, 19.548], [-7.879, 6.327, 20.566], [-3.706, 3.387, 20.579], [-5.792, 9.274, 20.562], [-1.615, 6.343, 20.564]]}, "structure_relaxed_in_r2scan": {"lattice_angstrom": [[4.176, 5.905, 0.0], [-8.351, 5.905, 0.0], [1.048, -1.496, 39.492]], "species": ["Si", "Si", "Si", "Si", "Si", "Si", "Si", "Si", "Zr", "Zr", "Zr", "Zr", "Zr", "Zr", "Zr", "Zr", "As", "Ga", "Ga", "Ga", "As", "As", "As", "Ga", "Sb", "Ga", "Sb", "Ga", "Sb", "As", "As", "Ga", "As", "Ga", "Ga", "Ga", "Ga", "Ga", "Sb", "Sb", "Sb", "As", "Ga", "As", "Ga", "As", "Ga", "Ga", "Sb", "Ga", "Sb", "Ga", "Sb", "As", "Ga", "As", "Ga", "As", "Ga", "Ga", "Sb", "Ga", "Sb", "Ga", "Sb", "As", "Ga", "As", "Ga", "As", "Ga", "Ga", "Sb", "Ga", "Sb", "Ga", "Sb", "As", "As", "Ga", "Ga", "As", "Ga", "Ga", "Ga", "Sb", "Sb", "Sb", "Ga", "Ga", "Ga", "As", "As", "Zr", "Zr", "Zr", "Zr", "Zr", "Zr", "Zr", "Zr", "Si", "Si", "Si", "Si", "Si", "Si", "Si", "Si", "Zr", "Zr", "Zr", "Zr", "Zr", "Zr", "Zr", "Zr", "Si", "Si", "Si", "Si", "Si", "Si", "Si", "Si", "Zr", "Zr", "Zr", "Zr", "Zr", "Zr", "Zr", "Zr"], "cartesian_positions_angstrom": [[-2.592, 3.36, -17.902], [-0.517, 6.255, -17.905], [-4.669, 9.229, -17.864], [-6.753, 6.284, -17.871], [-2.728, 5.697, -17.302], [3.542, 5.631, -17.344], [-0.635, 8.585, -17.296], [1.435, 2.694, -17.301], [1.498, 7.056, -16.395], [-4.759, 7.092, -16.24], [-0.593, 4.081, -16.235], [-2.656, 10.031, -16.254], [-3.68, 4.19, -15.38], [0.448, 1.128, -15.353], [2.55, 4.15, -15.337], [-1.515, 7.034, -15.239], [0.683, 5.63, -14.206], [-5.62, 5.541, -14.023], [-1.893, 2.365, -13.992], [-3.592, 8.411, -13.976], [-1.655, 4.797, -13.582], [-3.872, 10.872, -13.511], [-6.104, 8.018, -13.577], [-0.532, 9.158, -13.149], [-2.118, 7.696, -11.652], [-0.04, 5.962, -11.46], [2.23, 7.417, -11.476], [-3.956, 11.817, -11.133], [-5.684, 6.951, -11.146], [-4.181, 4.618, -9.448], [0.004, 4.428, -9.457], [-2.168, 3.178, -9.415], [-4.181, 10.3, -9.238], [-6.252, 8.928, -9.453], [-2.005, 9.098, -9.329], [0.023, 5.809, -7.33], [-4.168, 5.769, -7.298], [-4.177, 11.75, -7.247], [2.095, 7.424, -7.352], [-2.084, 7.37, -7.338], [-6.247, 7.392, -7.302], [-4.176, 4.429, -5.22], [-2.088, 8.96, -5.22], [-4.176, 10.334, -5.22], [2.088, 3.055, -5.22], [0.0, 4.429, -5.22], [-2.088, 3.055, -5.22], [-4.176, 5.803, -3.132], [-2.088, 7.381, -3.132], [-4.176, 11.708, -3.132], [-6.264, 7.381, -3.132], [0.0, 5.803, -3.132], [2.088, 7.381, -3.132], [-4.176, 4.429, -1.044], [-2.088, 8.96, -1.044], [-4.176, 10.334, -1.044], [2.088, 3.055, -1.044], [0.0, 4.429, -1.044], [-2.088, 3.055, -1.044], [-4.176, 5.803, 1.044], [-2.088, 7.381, 1.044], [-4.176, 11.708, 1.044], [-6.264, 7.381, 1.044], [0.0, 5.803, 1.044], [2.088, 7.381, 1.044], [-4.176, 4.429, 3.132], [-2.088, 8.96, 3.132], [-4.176, 10.334, 3.132], [2.088, 3.055, 3.132], [0.0, 4.429, 3.132], [-2.088, 3.055, 3.132], [-4.176, 5.803, 5.22], [-2.088, 7.381, 5.22], [-4.176, 11.708, 5.22], [-6.264, 7.381, 5.22], [0.0, 5.803, 5.22], [2.088, 7.381, 5.22], [-4.262, 10.254, 7.161], [-4.066, 4.374, 7.206], [-2.075, 9.049, 7.263], [-2.0, 3.012, 7.35], [0.012, 4.495, 7.439], [-6.332, 8.903, 7.326], [-4.382, 11.688, 9.115], [-3.741, 5.781, 9.178], [-6.156, 6.933, 9.179], [-2.446, 8.019, 9.607], [-1.766, 1.904, 9.763], [0.007, 5.058, 10.02], [-0.319, 7.728, 11.016], [1.546, 2.334, 11.244], [-2.857, 4.788, 11.288], [-4.676, 10.634, 11.331], [-4.774, 6.406, 12.286], [-0.741, 3.362, 12.218], [1.575, 6.25, 12.261], [-2.623, 9.241, 12.313], [-1.644, 6.307, 13.296], [-7.852, 6.341, 13.338], [-3.757, 3.333, 13.354], [-5.744, 9.294, 13.45], [-5.708, 4.818, 14.258], [-1.566, 1.829, 14.25], [0.506, 4.763, 14.24], [-3.624, 7.752, 14.295], [-1.704, 4.143, 14.879], [0.418, 7.052, 14.877], [-5.834, 7.098, 14.916], [-3.705, 10.066, 14.92], [-1.592, 8.525, 15.901], [2.575, 5.558, 15.883], [-3.692, 5.576, 15.908], [0.466, 2.617, 15.904], [-6.815, 5.578, 16.942], [-2.654, 2.619, 16.913], [-4.724, 8.533, 16.927], [-0.571, 5.564, 16.916], [-4.803, 4.148, 17.947], [-0.637, 1.182, 17.94], [-2.712, 7.1, 17.944], [1.456, 4.148, 17.929], [-4.665, 10.687, 18.543], [-0.489, 7.74, 18.532], [-6.763, 7.748, 18.532], [-2.59, 4.791, 18.538], [-2.644, 9.26, 19.572], [1.515, 6.31, 19.576], [-4.74, 6.316, 19.568], [-0.575, 3.364, 19.545], [-7.869, 6.321, 20.568], [-3.699, 3.374, 20.58], [-5.789, 9.259, 20.57], [-1.607, 6.327, 20.568]]}}, {"contact_face": "(010)", "contact_strains_percent": [3.2, -3.8], "area_angstrom2": 74.0, "formula": "As17Ga35Sb18Si31Zr32", "electron_barrier_eV": 0.01, "hole_barrier_eV": 0.4, "interface_energy_J_per_m2": 1.07, "k_mesh": [4, 4, 1], "largest_force_eV_per_angstrom": 0.058, "relaxation_settled": true, "thickest_mixed_layer_angstrom": 0.0, "contact_atoms": 63, "contact_atoms_over_3.6_angstrom_from_the_semiconductors": 43, "structure_from_the_learned_potential": {"lattice_angstrom": [[4.176, 5.905, 0.0], [-8.351, 5.905, 0.0], [-3.383, 3.242, 39.413]], "species": ["Zr", "Zr", "Si", "Si", "Si", "Zr", "Zr", "Si", "Zr", "Si", "Si", "Zr", "Zr", "Zr", "Si", "Si", "Ga", "Sb", "Ga", "Ga", "Ga", "Sb", "Sb", "As", "As", "As", "Ga", "Ga", "Ga", "Ga", "Ga", "Ga", "Sb", "Sb", "Sb", "As", "Ga", "As", "Ga", "As", "Ga", "Ga", "Sb", "Ga", "Sb", "Ga", "Sb", "As", "Ga", "As", "Ga", "As", "Ga", "Ga", "Sb", "Ga", "Sb", "Ga", "Sb", "As", "Ga", "As", "Ga", "As", "Ga", "Ga", "Sb", "Ga", "Sb", "Ga", "Sb", "As", "As", "As", "Ga", "Ga", "Ga", "Ga", "Ga", "Ga", "Sb", "Sb", "Sb", "As", "Ga", "As", "Zr", "Si", "Zr", "Si", "Zr", "Si", "Zr", "Zr", "Zr", "Si", "Si", "Si", "Zr", "Zr", "Si", "Si", "Si", "Si", "Si", "Zr", "Zr", "Zr", "Zr", "Si", "Si", "Zr", "Zr", "Zr", "Zr", "Si", "Si", "Si", "Si", "Si", "Si", "Zr", "Zr", "Zr", "Zr", "Si", "Si", "Zr", "Zr", "Zr", "Zr", "Si", "Si"], "cartesian_positions_angstrom": [[-3.417, 5.282, -15.912], [1.79, 6.002, -15.902], [0.355, 8.295, -15.908], [-3.808, 11.216, -15.896], [-5.0, 7.625, -15.883], [-2.367, 8.956, -15.888], [0.727, 2.315, -15.872], [-0.788, 4.728, -15.85], [-1.9, 2.975, -14.119], [3.668, 6.518, -14.053], [-3.558, 7.219, -14.025], [-5.069, 9.607, -14.008], [-0.795, 6.787, -13.992], [-6.099, 5.944, -13.898], [0.604, 4.335, -13.895], [-4.486, 3.702, -13.897], [-2.564, 9.249, -12.823], [-6.234, 7.857, -11.693], [-4.088, 11.792, -11.584], [-4.437, 5.694, -11.562], [0.195, 5.565, -11.549], [2.067, 7.477, -11.586], [-2.114, 7.09, -11.29], [-4.103, 10.403, -9.438], [-4.23, 4.428, -9.399], [0.017, 4.398, -9.378], [-2.129, 3.066, -9.43], [-6.189, 9.02, -9.353], [-2.084, 8.946, -9.333], [-4.195, 5.784, -7.301], [0.012, 5.817, -7.303], [-4.164, 11.718, -7.311], [2.096, 7.395, -7.331], [-6.25, 7.389, -7.314], [-2.104, 7.348, -7.272], [-4.176, 4.429, -5.22], [-2.088, 8.96, -5.22], [-4.176, 10.334, -5.22], [2.088, 3.055, -5.22], [0.0, 4.429, -5.22], [-2.088, 3.055, -5.22], [-4.176, 5.803, -3.132], [-2.088, 7.381, -3.132], [-4.176, 11.708, -3.132], [-6.264, 7.381, -3.132], [0.0, 5.803, -3.132], [2.088, 7.381, -3.132], [-4.176, 4.429, -1.044], [-2.088, 8.96, -1.044], [-4.176, 10.334, -1.044], [2.088, 3.055, -1.044], [0.0, 4.429, -1.044], [-2.088, 3.055, -1.044], [-4.176, 5.803, 1.044], [-2.088, 7.381, 1.044], [-4.176, 11.708, 1.044], [-6.264, 7.381, 1.044], [0.0, 5.803, 1.044], [2.088, 7.381, 1.044], [-4.176, 4.429, 3.132], [-2.088, 8.96, 3.132], [-4.176, 10.334, 3.132], [2.088, 3.055, 3.132], [-0.0, 4.429, 3.132], [-2.088, 3.055, 3.132], [-4.176, 5.803, 5.22], [-2.088, 7.381, 5.22], [-4.176, 11.708, 5.22], [-6.264, 7.381, 5.22], [-0.0, 5.803, 5.22], [2.088, 7.381, 5.22], [-4.2, 10.252, 7.215], [-4.152, 4.468, 7.258], [0.004, 4.438, 7.337], [-2.065, 3.075, 7.327], [-2.063, 8.962, 7.331], [-6.299, 8.906, 7.355], [-4.142, 6.076, 9.158], [-4.175, 11.59, 9.247], [-0.025, 5.889, 9.363], [2.14, 7.42, 9.522], [-6.364, 7.418, 9.537], [-2.033, 7.578, 9.645], [-3.938, 3.951, 10.469], [-4.432, 9.916, 11.102], [0.026, 4.928, 11.873], [-2.633, 5.566, 12.207], [-7.172, 5.726, 12.237], [2.575, 6.245, 12.215], [-3.0, 2.701, 12.261], [-1.652, 9.212, 12.239], [-4.15, 7.815, 12.284], [1.586, 2.631, 12.29], [-0.072, 6.948, 14.054], [-1.091, 3.324, 14.069], [0.296, 1.012, 14.11], [-3.877, 3.958, 14.11], [-2.692, 7.562, 14.141], [-5.306, 6.233, 14.157], [-4.259, 9.92, 14.171], [1.495, 4.629, 14.168], [-0.006, 4.977, 15.991], [-4.185, 7.917, 16.03], [-3.031, 2.677, 15.964], [-7.216, 5.629, 16.024], [1.541, 2.618, 16.015], [-2.626, 5.562, 16.0], [2.586, 6.318, 16.015], [-1.593, 9.254, 16.018], [0.323, 1.011, 17.893], [-3.85, 3.954, 17.873], [-1.12, 3.281, 17.868], [-5.295, 6.226, 17.894], [-0.073, 6.972, 17.87], [-4.252, 9.922, 17.903], [1.475, 4.622, 17.884], [-2.697, 7.565, 17.89], [-0.009, 4.968, 19.752], [-4.182, 7.916, 19.766], [-3.031, 2.674, 19.754], [-7.202, 5.629, 19.765], [1.549, 2.62, 19.761], [-2.631, 5.563, 19.758], [2.586, 6.309, 19.754], [-1.588, 9.258, 19.76], [0.317, 1.009, 21.63], [-3.851, 3.952, 21.635], [-1.118, 3.28, 21.63], [-5.288, 6.236, 21.646], [-0.081, 6.965, 21.632], [-4.251, 9.924, 21.63], [1.473, 4.63, 21.636], [-2.707, 7.564, 21.646]]}, "structure_relaxed_in_r2scan": {"lattice_angstrom": [[4.176, 5.905, 0.0], [-8.351, 5.905, 0.0], [-3.382, 3.225, 39.502]], "species": ["Zr", "Zr", "Si", "Si", "Si", "Zr", "Zr", "Si", "Zr", "Si", "Si", "Zr", "Zr", "Zr", "Si", "Si", "Ga", "Sb", "Ga", "Ga", "Ga", "Sb", "Sb", "As", "As", "As", "Ga", "Ga", "Ga", "Ga", "Ga", "Ga", "Sb", "Sb", "Sb", "As", "Ga", "As", "Ga", "As", "Ga", "Ga", "Sb", "Ga", "Sb", "Ga", "Sb", "As", "Ga", "As", "Ga", "As", "Ga", "Ga", "Sb", "Ga", "Sb", "Ga", "Sb", "As", "Ga", "As", "Ga", "As", "Ga", "Ga", "Sb", "Ga", "Sb", "Ga", "Sb", "As", "As", "As", "Ga", "Ga", "Ga", "Ga", "Ga", "Ga", "Sb", "Sb", "Sb", "As", "Ga", "As", "Zr", "Si", "Zr", "Si", "Zr", "Si", "Zr", "Zr", "Zr", "Si", "Si", "Si", "Zr", "Zr", "Si", "Si", "Si", "Si", "Si", "Zr", "Zr", "Zr", "Zr", "Si", "Si", "Zr", "Zr", "Zr", "Zr", "Si", "Si", "Si", "Si", "Si", "Si", "Zr", "Zr", "Zr", "Zr", "Si", "Si", "Zr", "Zr", "Zr", "Zr", "Si", "Si"], "cartesian_positions_angstrom": [[-3.424, 5.302, -15.942], [1.778, 5.987, -15.907], [0.362, 8.314, -15.92], [-3.814, 11.25, -15.9], [-5.0, 7.662, -15.888], [-2.382, 8.962, -15.884], [0.708, 2.338, -15.876], [-0.791, 4.759, -15.86], [-1.914, 2.995, -14.13], [3.663, 6.548, -14.055], [-3.561, 7.216, -14.033], [-5.069, 9.619, -13.97], [-0.799, 6.808, -13.993], [-6.092, 5.974, -13.904], [0.59, 4.355, -13.881], [-4.475, 3.753, -13.898], [-2.522, 9.234, -12.866], [-6.236, 7.809, -11.655], [-4.05, 11.748, -11.606], [-4.418, 5.694, -11.552], [0.177, 5.54, -11.558], [2.082, 7.437, -11.609], [-2.112, 7.093, -11.28], [-4.115, 10.386, -9.418], [-4.229, 4.414, -9.39], [0.008, 4.382, -9.382], [-2.138, 3.045, -9.442], [-6.194, 9.004, -9.333], [-2.086, 8.936, -9.313], [-4.193, 5.766, -7.302], [0.009, 5.809, -7.31], [-4.167, 11.708, -7.308], [2.096, 7.392, -7.329], [-6.247, 7.377, -7.302], [-2.108, 7.343, -7.268], [-4.176, 4.429, -5.22], [-2.088, 8.96, -5.22], [-4.176, 10.334, -5.22], [2.088, 3.055, -5.22], [0.0, 4.429, -5.22], [-2.088, 3.055, -5.22], [-4.176, 5.803, -3.132], [-2.088, 7.381, -3.132], [-4.176, 11.708, -3.132], [-6.264, 7.381, -3.132], [0.0, 5.803, -3.132], [2.088, 7.381, -3.132], [-4.176, 4.429, -1.044], [-2.088, 8.96, -1.044], [-4.176, 10.334, -1.044], [2.088, 3.055, -1.044], [0.0, 4.429, -1.044], [-2.088, 3.055, -1.044], [-4.176, 5.803, 1.044], [-2.088, 7.381, 1.044], [-4.176, 11.708, 1.044], [-6.264, 7.381, 1.044], [0.0, 5.803, 1.044], [2.088, 7.381, 1.044], [-4.176, 4.429, 3.132], [-2.088, 8.96, 3.132], [-4.176, 10.334, 3.132], [2.088, 3.055, 3.132], [0.0, 4.429, 3.132], [-2.088, 3.055, 3.132], [-4.176, 5.803, 5.22], [-2.088, 7.381, 5.22], [-4.176, 11.708, 5.22], [-6.264, 7.381, 5.22], [0.0, 5.803, 5.22], [2.088, 7.381, 5.22], [-4.207, 10.241, 7.2], [-4.15, 4.477, 7.266], [0.002, 4.422, 7.313], [-2.078, 3.067, 7.323], [-2.054, 8.963, 7.327], [-6.299, 8.901, 7.346], [-4.15, 6.117, 9.169], [-4.169, 11.543, 9.262], [-0.025, 5.839, 9.365], [2.13, 7.397, 9.508], [-6.398, 7.423, 9.517], [-2.008, 7.584, 9.632], [-3.894, 3.94, 10.413], [-4.438, 9.924, 11.151], [0.039, 4.935, 11.889], [-2.637, 5.59, 12.17], [-7.156, 5.714, 12.243], [2.58, 6.257, 12.193], [-2.969, 2.701, 12.209], [-1.652, 9.196, 12.17], [-4.16, 7.815, 12.262], [1.564, 2.622, 12.265], [-0.065, 6.974, 14.038], [-1.103, 3.361, 14.053], [0.281, 1.034, 14.095], [-3.891, 3.977, 14.082], [-2.691, 7.571, 14.106], [-5.308, 6.262, 14.152], [-4.259, 9.945, 14.169], [1.485, 4.618, 14.155], [-0.006, 4.997, 15.986], [-4.186, 7.938, 16.036], [-3.018, 2.692, 15.964], [-7.2, 5.64, 16.031], [1.525, 2.619, 16.018], [-2.643, 5.574, 15.978], [2.587, 6.307, 16.005], [-1.59, 9.234, 15.994], [0.304, 1.021, 17.913], [-3.866, 3.962, 17.885], [-1.12, 3.313, 17.868], [-5.297, 6.252, 17.919], [-0.053, 6.99, 17.874], [-4.246, 9.935, 17.913], [1.488, 4.625, 17.906], [-2.693, 7.563, 17.906], [-0.018, 4.986, 19.786], [-4.19, 7.933, 19.804], [-3.014, 2.685, 19.79], [-7.195, 5.634, 19.803], [1.531, 2.628, 19.803], [-2.653, 5.563, 19.79], [2.58, 6.299, 19.804], [-1.589, 9.239, 19.801], [0.295, 1.018, 21.694], [-3.861, 3.949, 21.686], [-1.118, 3.313, 21.706], [-5.282, 6.267, 21.716], [-0.059, 6.981, 21.693], [-4.237, 9.924, 21.696], [1.475, 4.629, 21.687], [-2.701, 7.552, 21.712]]}}, {"contact_face": "(101)", "contact_strains_percent": [3.8, -5.1], "area_angstrom2": 98.6, "formula": "As28Ga49Sb24Si38Zr47", "electron_barrier_eV": -0.02, "hole_barrier_eV": 0.44, "interface_energy_J_per_m2": 0.79, "rough_electron_barriers_at_the_semiconductors_upper_and_lower_faces_from_the_field_in_its_middle_eV": [-0.1, 0.05], "k_mesh": [4, 2, 1], "largest_force_eV_per_angstrom": 0.074, "relaxation_settled": true, "thickest_mixed_layer_angstrom": 1.8, "contact_atoms": 85, "contact_atoms_over_3.6_angstrom_from_the_semiconductors": 59, "structure_from_the_learned_potential": {"lattice_angstrom": [[8.351, 0.0, 0.0], [0.0, 11.811, 0.0], [-1.248, -2.934, 41.504]], "species": ["Si", "Si", "Si", "Si", "Si", "Si", "Zr", "Zr", "Zr", "Zr", "Zr", "Zr", "Zr", "Zr", "Zr", "Zr", "Si", "Si", "Zr", "Zr", "As", "Ga", "As", "Ga", "As", "As", "Sb", "Sb", "Ga", "Sb", "Ga", "Sb", "Ga", "Ga", "As", "As", "Ga", "Ga", "As", "Ga", "As", "Ga", "Ga", "Ga", "Ga", "Ga", "Sb", "Sb", "Sb", "Sb", "As", "Ga", "As", "Ga", "As", "Ga", "As", "Ga", "Ga", "Sb", "Ga", "Sb", "Ga", "Sb", "Ga", "Sb", "As", "Ga", "As", "Ga", "As", "Ga", "As", "Ga", "Ga", "Sb", "Ga", "Sb", "Ga", "Sb", "Ga", "Sb", "As", "Ga", "As", "Ga", "As", "Ga", "As", "Ga", "Ga", "Sb", "Ga", "Sb", "Ga", "Sb", "Ga", "Sb", "As", "As", "As", "As", "Ga", "Ga", "Ga", "Ga", "Sb", "Ga", "Ga", "Ga", "Ga", "Sb", "Sb", "Sb", "Zr", "As", "Ga", "As", "As", "As", "Zr", "Ga", "Ga", "Zr", "Zr", "Zr", "Zr", "Zr", "Zr", "Zr", "Zr", "Si", "Zr", "Si", "Si", "Si", "Si", "Si", "Si", "Si", "Si", "Si", "Si", "Si", "Zr", "Zr", "Zr", "Zr", "Zr", "Zr", "Zr", "Zr", "Zr", "Zr", "Zr", "Zr", "Si", "Si", "Si", "Si", "Si", "Si", "Si", "Si", "Si", "Si", "Si", "Si", "Zr", "Zr", "Zr", "Zr", "Zr", "Zr", "Zr", "Zr", "Zr", "Zr", "Zr", "Zr", "Si", "Si", "Si", "Si", "Si", "Si"], "cartesian_positions_angstrom": [[1.79, 2.678, -17.492], [1.795, 6.622, -17.437], [1.777, 10.523, -17.413], [5.524, 4.649, -17.13], [5.518, 8.597, -17.01], [5.496, 0.689, -17.019], [7.382, 6.594, -17.023], [7.394, 2.664, -17.018], [7.4, 10.563, -16.952], [4.05, 2.718, -16.026], [4.017, 10.537, -15.914], [4.046, 6.601, -15.94], [1.356, 0.735, -15.588], [1.386, 4.644, -15.557], [1.278, 8.552, -15.497], [6.276, 4.537, -14.516], [8.119, 6.551, -14.433], [8.201, 2.608, -14.422], [6.357, 0.636, -14.392], [6.417, 8.626, -14.354], [8.331, 10.597, -14.135], [3.563, 8.405, -13.905], [3.654, 4.726, -13.866], [2.585, 2.386, -13.735], [4.686, 10.518, -13.284], [0.205, 4.599, -13.06], [6.266, 7.409, -11.664], [6.154, 1.694, -11.652], [8.2, 11.738, -11.596], [2.177, 7.59, -11.661], [4.134, 5.813, -11.478], [2.049, 1.397, -11.415], [4.227, 11.758, -11.206], [0.074, 6.057, -11.086], [8.294, 10.331, -9.492], [4.182, 4.435, -9.41], [6.237, 8.906, -9.469], [2.094, 9.037, -9.465], [4.204, 10.314, -9.263], [6.312, 3.133, -9.43], [0.071, 4.463, -9.243], [2.12, 3.057, -9.363], [8.332, 11.685, -7.348], [4.168, 5.821, -7.305], [4.199, 11.732, -7.253], [0.009, 5.849, -7.217], [2.086, 7.424, -7.358], [6.279, 1.505, -7.35], [6.264, 7.388, -7.325], [2.083, 1.45, -7.298], [0.0, 10.334, -5.22], [6.264, 8.96, -5.22], [0.0, 4.429, -5.22], [6.264, 3.055, -5.22], [4.176, 10.334, -5.22], [2.088, 8.96, -5.22], [4.176, 4.429, -5.22], [2.088, 3.055, -5.22], [0.0, 11.708, -3.132], [6.264, 7.381, -3.132], [0.0, 5.803, -3.132], [6.264, 1.476, -3.132], [4.176, 11.708, -3.132], [2.088, 7.381, -3.132], [4.176, 5.803, -3.132], [2.088, 1.476, -3.132], [0.0, 10.334, -1.044], [6.264, 8.96, -1.044], [0.0, 4.429, -1.044], [6.264, 3.055, -1.044], [4.176, 10.334, -1.044], [2.088, 8.96, -1.044], [4.176, 4.429, -1.044], [2.088, 3.055, -1.044], [0.0, 11.708, 1.044], [6.264, 7.381, 1.044], [0.0, 5.803, 1.044], [6.264, 1.476, 1.044], [4.176, 11.708, 1.044], [2.088, 7.381, 1.044], [4.176, 5.803, 1.044], [2.088, 1.476, 1.044], [0.0, 10.334, 3.132], [6.264, 8.96, 3.132], [0.0, 4.429, 3.132], [6.264, 3.055, 3.132], [4.176, 10.334, 3.132], [2.088, 8.96, 3.132], [4.176, 4.429, 3.132], [2.088, 3.055, 3.132], [0.0, 11.708, 5.22], [6.264, 7.381, 5.22], [0.0, 5.803, 5.22], [6.264, 1.476, 5.22], [4.176, 11.708, 5.22], [2.088, 7.381, 5.22], [4.176, 5.803, 5.22], [2.088, 1.476, 5.22], [0.051, 4.257, 7.141], [4.121, 4.421, 7.25], [4.136, 10.267, 7.279], [0.012, 10.462, 7.365], [6.322, 9.03, 7.264], [6.206, 3.106, 7.275], [1.98, 8.911, 7.411], [2.147, 2.92, 7.416], [6.417, 7.114, 9.104], [0.189, 5.436, 9.232], [4.08, 5.918, 9.196], [4.334, 11.762, 9.187], [0.108, 0.316, 9.264], [1.937, 7.376, 9.608], [6.429, 2.034, 9.643], [2.338, 1.656, 9.829], [5.748, 9.528, 10.553], [8.058, 3.97, 11.22], [7.769, 7.644, 11.419], [3.666, 5.078, 11.461], [7.652, 11.4, 11.484], [3.31, 9.976, 11.515], [4.969, 0.372, 11.805], [5.056, 3.231, 12.24], [5.282, 7.475, 12.34], [2.047, 7.658, 12.676], [1.95, 3.464, 12.698], [1.728, 11.59, 12.866], [7.485, 1.816, 13.245], [7.485, 5.587, 13.32], [7.474, 9.539, 13.367], [4.21, 9.617, 14.216], [4.201, 5.657, 14.263], [6.033, 11.617, 14.433], [4.131, 1.714, 14.463], [6.039, 3.689, 14.555], [6.079, 7.601, 14.621], [1.464, 5.643, 14.614], [1.442, 9.551, 14.695], [1.375, 1.706, 14.741], [2.744, 7.627, 15.492], [2.69, 3.71, 15.519], [2.677, 11.518, 15.533], [6.458, 1.704, 15.944], [6.414, 9.585, 15.979], [6.432, 5.641, 15.98], [8.316, 11.524, 16.008], [-0.014, 3.705, 16.017], [0.01, 7.597, 16.027], [4.928, 3.67, 17.116], [4.925, 7.609, 17.131], [4.926, 11.56, 17.096], [2.281, 5.658, 17.442], [2.278, 9.57, 17.465], [2.26, 1.714, 17.466], [7.25, 5.649, 18.589], [7.249, 9.572, 18.587], [7.244, 1.712, 18.575], [0.79, 3.686, 18.669], [0.796, 7.61, 18.681], [0.784, 11.544, 18.659], [4.495, 5.641, 19.039], [4.499, 9.585, 19.035], [4.496, 1.704, 19.023], [5.8, 3.683, 19.821], [5.8, 7.611, 19.833], [5.795, 11.544, 19.811], [1.182, 5.645, 20.158], [1.175, 9.575, 20.161], [1.168, 1.709, 20.147], [3.058, 3.674, 20.263], [3.063, 7.613, 20.283], [3.052, 11.549, 20.256], [8.042, 3.686, 21.349], [8.044, 7.604, 21.36], [8.038, 11.546, 21.334], [5.359, 5.651, 21.761], [5.36, 9.572, 21.756], [5.361, 1.713, 21.727], [1.988, 5.65, 22.833], [1.987, 9.563, 22.826], [1.989, 1.715, 22.799], [3.864, 3.685, 22.916], [3.878, 7.611, 22.954], [3.869, 11.543, 22.892], [7.594, 5.647, 23.291], [7.606, 9.57, 23.264], [7.604, 1.709, 23.257]]}, "structure_relaxed_in_r2scan": {"lattice_angstrom": [[8.351, 0.0, 0.0], [0.0, 11.811, 0.0], [-1.224, -2.967, 41.529]], "species": ["Si", "Si", "Si", "Si", "Si", "Si", "Zr", "Zr", "Zr", "Zr", "Zr", "Zr", "Zr", "Zr", "Zr", "Zr", "Si", "Si", "Zr", "Zr", "As", "Ga", "As", "Ga", "As", "As", "Sb", "Sb", "Ga", "Sb", "Ga", "Sb", "Ga", "Ga", "As", "As", "Ga", "Ga", "As", "Ga", "As", "Ga", "Ga", "Ga", "Ga", "Ga", "Sb", "Sb", "Sb", "Sb", "As", "Ga", "As", "Ga", "As", "Ga", "As", "Ga", "Ga", "Sb", "Ga", "Sb", "Ga", "Sb", "Ga", "Sb", "As", "Ga", "As", "Ga", "As", "Ga", "As", "Ga", "Ga", "Sb", "Ga", "Sb", "Ga", "Sb", "Ga", "Sb", "As", "Ga", "As", "Ga", "As", "Ga", "As", "Ga", "Ga", "Sb", "Ga", "Sb", "Ga", "Sb", "Ga", "Sb", "As", "As", "As", "As", "Ga", "Ga", "Ga", "Ga", "Sb", "Ga", "Ga", "Ga", "Ga", "Sb", "Sb", "Sb", "Zr", "As", "Ga", "As", "As", "As", "Zr", "Ga", "Ga", "Zr", "Zr", "Zr", "Zr", "Zr", "Zr", "Zr", "Zr", "Si", "Zr", "Si", "Si", "Si", "Si", "Si", "Si", "Si", "Si", "Si", "Si", "Si", "Zr", "Zr", "Zr", "Zr", "Zr", "Zr", "Zr", "Zr", "Zr", "Zr", "Zr", "Zr", "Si", "Si", "Si", "Si", "Si", "Si", "Si", "Si", "Si", "Si", "Si", "Si", "Zr", "Zr", "Zr", "Zr", "Zr", "Zr", "Zr", "Zr", "Zr", "Zr", "Zr", "Zr", "Si", "Si", "Si", "Si", "Si", "Si"], "cartesian_positions_angstrom": [[1.796, 2.708, -17.488], [1.792, 6.648, -17.454], [1.782, 10.565, -17.443], [5.529, 4.682, -17.16], [5.499, 8.63, -17.021], [5.466, 0.737, -17.042], [7.37, 6.652, -17.045], [7.389, 2.692, -17.045], [7.375, 10.603, -16.995], [4.048, 2.764, -15.997], [3.992, 10.566, -15.902], [4.042, 6.623, -15.94], [1.348, 0.758, -15.608], [1.414, 4.681, -15.571], [1.275, 8.604, -15.564], [6.323, 4.589, -14.57], [8.14, 6.588, -14.462], [8.168, 2.643, -14.455], [6.344, 0.643, -14.434], [6.404, 8.612, -14.357], [8.307, 10.611, -14.205], [3.556, 8.418, -13.904], [3.737, 4.743, -13.88], [2.534, 2.445, -13.737], [4.65, 10.565, -13.296], [0.252, 4.612, -13.081], [6.254, 7.422, -11.655], [6.124, 1.671, -11.658], [8.184, 11.782, -11.566], [2.193, 7.597, -11.682], [4.128, 5.806, -11.476], [2.072, 1.384, -11.429], [4.25, 11.735, -11.163], [0.072, 6.09, -11.083], [8.287, 10.323, -9.489], [4.185, 4.419, -9.399], [6.223, 8.893, -9.466], [2.091, 9.012, -9.473], [4.19, 10.295, -9.217], [6.323, 3.117, -9.444], [0.075, 4.453, -9.263], [2.116, 3.04, -9.375], [8.328, 11.681, -7.353], [4.168, 5.812, -7.31], [4.191, 11.743, -7.243], [0.012, 5.834, -7.227], [2.082, 7.414, -7.356], [6.28, 1.504, -7.351], [6.267, 7.377, -7.321], [2.074, 1.452, -7.297], [0.0, 10.334, -5.22], [6.264, 8.96, -5.22], [0.0, 4.429, -5.22], [6.264, 3.055, -5.22], [4.176, 10.334, -5.22], [2.088, 8.96, -5.22], [4.176, 4.429, -5.22], [2.088, 3.055, -5.22], [0.0, 11.708, -3.132], [6.264, 7.381, -3.132], [0.0, 5.803, -3.132], [6.264, 1.476, -3.132], [4.176, 11.708, -3.132], [2.088, 7.381, -3.132], [4.176, 5.803, -3.132], [2.088, 1.476, -3.132], [0.0, 10.334, -1.044], [6.264, 8.96, -1.044], [0.0, 4.429, -1.044], [6.264, 3.055, -1.044], [4.176, 10.334, -1.044], [2.088, 8.96, -1.044], [4.176, 4.429, -1.044], [2.088, 3.055, -1.044], [0.0, 11.708, 1.044], [6.264, 7.381, 1.044], [0.0, 5.803, 1.044], [6.264, 1.476, 1.044], [4.176, 11.708, 1.044], [2.088, 7.381, 1.044], [4.176, 5.803, 1.044], [2.088, 1.476, 1.044], [0.0, 10.334, 3.132], [6.264, 8.96, 3.132], [0.0, 4.429, 3.132], [6.264, 3.055, 3.132], [4.176, 10.334, 3.132], [2.088, 8.96, 3.132], [4.176, 4.429, 3.132], [2.088, 3.055, 3.132], [0.0, 11.708, 5.22], [6.264, 7.381, 5.22], [0.0, 5.803, 5.22], [6.264, 1.476, 5.22], [4.176, 11.708, 5.22], [2.088, 7.381, 5.22], [4.176, 5.803, 5.22], [2.088, 1.476, 5.22], [0.072, 4.223, 7.112], [4.131, 4.425, 7.253], [4.17, 10.293, 7.269], [0.034, 10.459, 7.343], [6.346, 9.027, 7.263], [6.217, 3.099, 7.322], [2.009, 8.929, 7.393], [2.188, 2.888, 7.446], [6.418, 7.114, 9.109], [0.216, 5.464, 9.157], [4.069, 5.934, 9.204], [4.38, 11.774, 9.197], [0.131, 0.3, 9.262], [1.929, 7.414, 9.583], [6.482, 2.01, 9.71], [2.365, 1.627, 9.871], [5.725, 9.539, 10.539], [8.241, 4.064, 11.178], [7.74, 7.668, 11.394], [3.75, 5.133, 11.52], [7.626, 11.354, 11.459], [3.291, 9.924, 11.527], [4.926, 0.357, 11.837], [4.992, 3.224, 12.346], [5.173, 7.522, 12.344], [1.991, 7.644, 12.707], [2.01, 3.435, 12.695], [1.675, 11.532, 12.871], [7.432, 1.832, 13.149], [7.417, 5.571, 13.274], [7.434, 9.505, 13.352], [4.166, 9.618, 14.239], [4.152, 5.623, 14.314], [6.011, 11.594, 14.41], [4.096, 1.701, 14.472], [6.016, 3.673, 14.574], [6.021, 7.59, 14.604], [1.404, 5.626, 14.618], [1.379, 9.525, 14.699], [1.323, 1.703, 14.708], [2.707, 7.608, 15.513], [2.658, 3.691, 15.538], [2.648, 11.514, 15.541], [6.433, 1.697, 15.94], [6.394, 9.58, 15.972], [6.415, 5.63, 15.979], [8.285, 11.519, 16.002], [-0.047, 3.693, 16.013], [-0.034, 7.588, 16.022], [4.9, 3.668, 17.131], [4.897, 7.596, 17.124], [4.896, 11.554, 17.1], [2.252, 5.643, 17.448], [2.254, 9.564, 17.459], [2.232, 1.702, 17.468], [7.241, 5.636, 18.592], [7.241, 9.57, 18.576], [7.239, 1.706, 18.573], [0.774, 3.679, 18.666], [0.775, 7.604, 18.671], [0.77, 11.538, 18.659], [4.472, 5.64, 19.033], [4.478, 9.579, 19.024], [4.478, 1.698, 19.019], [5.796, 3.675, 19.83], [5.799, 7.606, 19.83], [5.796, 11.539, 19.816], [1.178, 5.643, 20.17], [1.174, 9.576, 20.167], [1.167, 1.704, 20.163], [3.043, 3.668, 20.276], [3.046, 7.612, 20.292], [3.04, 11.549, 20.273], [8.036, 3.68, 21.346], [8.034, 7.61, 21.356], [8.034, 11.547, 21.339], [5.363, 5.643, 21.745], [5.369, 9.568, 21.738], [5.369, 1.707, 21.719], [1.997, 5.644, 22.827], [1.998, 9.566, 22.813], [2.014, 1.701, 22.802], [3.871, 3.687, 22.923], [3.878, 7.611, 22.956], [3.877, 11.527, 22.912], [7.594, 5.652, 23.267], [7.604, 9.567, 23.258], [7.614, 1.71, 23.263]]}}], "notes_on_the_results": {"notes": ["at electron barriers under 0.19 eV the Fermi level is inside r²SCAN's own conduction band, whose electrons may hold the barrier up", "in 1 of its 3 cells the two crystals have mixed, so the interface isn't abrupt: the barrier there is that of the mixed layer found, and not of the contact's own crystal and face, and the interface energy includes the heat of that reaction, as far as this thin cell and short search let it go", "the search could add or remove atoms at the chemical potentials given, as if from a reservoir, and the interface energy includes what that gained; had the two crystals been their only source, with pure elements left over or the alloy's proportions shifted, the same cells would give 1.53 J/m², or less if those elements reacted in turn"]}, "run_times": ["structure search with the learned potential PET-MAD, 3 runs (133 to 186 atoms): 741 to 1,040 s each on 16 vCPUs (AMD EPYC).", "r²SCAN relaxation of a contact's cell in our DFT code, 2 runs (133 atoms): 142 to 147 s each on 16 vCPUs (AMD EPYC).", "r²SCAN single point of a contact's cell in our DFT code, 3 runs (133 to 186 atoms): 78 to 114 s each on 32 vCPUs (AMD EPYC).", "r²SCAN single point of the bulk semiconductor in our DFT code (4 atoms): 6 s on 16 vCPUs (Intel Xeon).", "r²SCAN single points of the bulk references in our DFT code, 5 runs (2 to 8 atoms): 5 to 34 s each on 8 vCPUs (AMD EPYC, Intel Xeon).", "r²SCAN single points of the bulk references in our DFT code, 2 runs (2 atoms): 4 to 6 s each on 16 vCPUs (AMD EPYC).", "r²SCAN relaxation of a contact's cell in our DFT code (186 atoms): 192 s on 32 vCPUs (Intel Xeon)."]}